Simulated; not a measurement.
{"material": "amorphous Sb₃₃Si₃₂Te₃₅", "family": "selector and phase-change alloys", "design": {"base": "Sb", "second": "Te", "second_percent": 35, "third": "Si", "third_percent": 32, "fourth": null, "fourth_percent": 0}, "nominal_atomic_percent": {"Sb": 33.0, "Si": 32.0, "Te": 35.0}, "method": "One cell of this glass, which learned potentials quenched from the melt and DFT then relaxed. One cell's values scatter about the glass's. The melts were cooled under a load, which was chosen to bring six trial glasses near their measured densities. So fast a quench leaves more disorder than a real glass has, and the composition may really crystallise or unmix. VASP then calculated the cells in r²SCAN+rVV10 at one k-point, without spin. A cell counts as relaxed if no force is over 0.15 eV/Å. A learned potential proposes how the ions follow a strain or a field, and directions in which it slides are pinned. That can leave one cell's modulus a fifth too high. The moduli are Voigt's averages, an upper bound. Neighbours are counted within 0.4 Å of the sum of their covalent radii but not across four-membered rings, and their means are over the atoms. The mean bond length averages each kind of bond's median. The formation energy is from the elements' crystals and molecules, whose runs had their own cutoff and k-meshes, with no correction. The electrons' responses are plain r²SCAN's. The spectrum is of independent electrons on a finer mesh, with the empty bands raised by HSE06's shift. Tauc's line is fitted where α is 100,000 to 400,000 per cm. The index is at 1550 nm, from that spectrum alone. The index leaves out the defects' absorption, below the Tauc gap or under 0.25 eV in r²SCAN. A nearly gapless cell's index can be a fifth from the others'.", "check_against_measurements": {"summary": "Against measurements on chalcogenide films and glasses, this method's mean error, and its root-mean-square error in a change, were: density 3% low and 4% (32 cases, and 1 with no value); Young's modulus 14% low and 20% (32 cases); index 7% high and 11% (18 cases); dielectric constant κ 4% high and 24% (8 cases, and 2 with no value); Tauc gap 22% low and 29% (27 cases). Over amorphous materials of all sorts, they were 1% high and 2% for 50 bond lengths, and 1% high and 13% for 53 coordination numbers. Between like materials the Tauc gap did no better than predicting no change. There were too few cases to judge dielectric constant κ. No formation energy or thermal conductivity was compared.", "properties": {"density": {"bar": "met", "least_change_taken_as_resolved": "10%"}, "Young's modulus": {"bar": "missed, with an error in a change of 20%, against a bar of 13% and 44% for predicting no change", "least_change_taken_as_resolved": "22%"}, "refractive index": {"bar": "missed, with an error in a change of 11%, against a bar of 3.5% and 22% for predicting no change", "least_change_taken_as_resolved": "13%"}, "mean bond length": {"bar": "missed, with an error in a change of 2.7% among films, against a bar of 2% and 22% for predicting no change", "least_change_taken_as_resolved": "4%"}, "mean coordination number": {"bar": "missed, with an error in a change of 13% (15% among films), against a bar of 10% and 69% for predicting no change", "least_change_taken_as_resolved": "17%"}}, "failed": {"Tauc gap, between like materials": "an error in a change of 29%, against a bar of 9% and 24% for predicting no change"}}, "doubts": ["Its gap in r²SCAN is under 0.25 eV on the spectrum's finer mesh, and defect levels often inflate such a cell's ε∞, which here is 15.9."], "atoms_in_the_cell": {"Sb": 32, "Si": 31, "Te": 34}, "density_g_per_cm3": 4.922, "youngs_modulus_gpa": 30.726, "mean_coordination": 3.01, "mean_bond_length_angstrom": 2.643, "formation_energy_ev_per_atom": 0.082, "refractive_index": 4.451, "tauc_gap_ev": 0.556, "bulk_modulus_gpa": 20.633, "shear_modulus_gpa": 12.273, "electronic_dielectric_constant": 15.939, "hse06_gap_between_levels_at_gamma_ev": 0.512, "failures": [], "structure_from_the_learned_potential": {"cubic_cell_side_angstrom": 14.53, "positions_angstrom": {"Sb": [[14.125, 12.758, 14.206], [7.43, 10.115, 9.696], [0.157, 10.764, 6.316], [3.501, 11.073, 10.104], [10.984, 9.895, 1.255], [2.687, 8.975, 3.434], [8.526, 14.202, 6.723], [13.785, 12.552, 10.375], [14.138, 10.02, 9.058], [11.824, 11.627, 3.509], [9.198, 4.088, 3.583], [6.404, 10.045, 13.836], [7.04, 0.518, 4.374], [7.643, 4.023, 7.145], [10.451, 14.108, 12.914], [12.993, 13.163, 6.391], [13.751, 6.433, 5.396], [12.904, 2.794, 7.457], [6.352, 6.487, 6.436], [9.97, 2.223, 9.076], [3.836, 11.581, 4.187], [7.239, 10.173, 2.362], [12.032, 11.645, 12.558], [4.263, 0.933, 11.398], [5.188, 0.616, 1.427], [4.237, 9.058, 11.998], [9.226, 2.532, 0.106], [3.452, 2.692, 6.755], [9.145, 0.557, 2.38], [8.301, 13.48, 11.164], [9.735, 6.893, 4.377], [12.461, 8.015, 10.448]], "Si": [[1.951, 9.057, 9.592], [12.11, 6.363, 3.352], [5.937, 8.06, 10.31], [4.588, 2.868, 0.257], [4.87, 6.873, 8.56], [5.511, 3.171, 8.28], [13.002, 2.68, 3.679], [10.108, 10.428, 6.96], [2.919, 6.845, 0.27], [1.356, 7.353, 11.117], [6.006, 1.277, 9.51], [5.196, 3.751, 3.724], [5.712, 4.455, 1.552], [4.757, 5.09, 11.791], [1.032, 1.323, 0.775], [9.109, 8.34, 2.204], [8.048, 4.526, 1.337], [8.032, 1.47, 10.655], [5.123, 6.619, 0.932], [6.674, 6.447, 11.856], [2.715, 6.052, 12.562], [8.629, 6.698, 0.544], [6.713, 7.46, 13.981], [1.74, 12.634, 3.045], [7.146, 3.083, 4.794], [4.382, 4.787, 9.527], [7.721, 2.875, 12.517], [5.356, 2.981, 12.614], [2.255, 3.327, 0.399], [8.573, 5.023, 11.903], [14.067, 0.923, 2.569]], "Te": [[8.748, 9.939, 12.19], [1.801, 12.627, 11.712], [2.693, 12.193, 6.685], [12.289, 4.256, 1.905], [11.051, 12.166, 8.542], [8.466, 11.624, 5.429], [0.76, 14.416, 4.544], [5.988, 13.718, 12.88], [2.912, 8.068, 7.472], [0.028, 0.398, 7.991], [11.812, 0.991, 10.806], [2.605, 13.763, 0.84], [5.4, 7.862, 3.142], [2.166, 3.595, 9.122], [1.719, 5.321, 1.92], [5.997, 13.797, 7.981], [11.864, 9.381, 5.463], [1.228, 3.98, 12.703], [12.932, 7.84, 1.5], [3.593, 1.814, 3.51], [2.515, 9.327, 0.609], [0.243, 3.705, 5.227], [11.325, 1.741, 5.345], [14.259, 6.015, 9.641], [12.254, 14.023, 1.532], [14.332, 0.894, 13.154], [9.135, 8.429, 8.177], [8.667, 12.623, 1.013], [10.126, 4.946, 9.926], [11.626, 5.725, 7.027], [14.239, 8.614, 12.579], [14.499, 10.818, 2.61], [3.899, 5.241, 5.342], [10.381, 6.126, 13.338]]}}, "structure_relaxed_by_dft": {"cubic_cell_side_angstrom": 14.537, "positions_angstrom": {"Sb": [[13.948, 12.919, 14.161], [7.56, 9.978, 9.581], [0.149, 10.715, 6.243], [3.711, 11.211, 10.205], [10.862, 9.915, 1.214], [2.711, 8.981, 3.41], [8.569, 14.142, 6.784], [13.942, 12.631, 10.518], [14.328, 10.17, 9.03], [11.786, 11.648, 3.428], [9.194, 4.06, 3.638], [6.874, 10.047, 13.745], [6.996, 0.518, 4.498], [7.633, 4.019, 7.227], [10.351, 14.039, 12.877], [12.942, 13.126, 6.509], [13.873, 6.417, 5.214], [12.845, 3.055, 7.713], [6.386, 6.508, 6.5], [9.829, 2.119, 8.978], [3.83, 11.613, 4.092], [7.147, 10.08, 2.424], [11.884, 11.59, 12.663], [4.057, 0.997, 11.402], [5.095, 0.631, 1.444], [4.509, 9.22, 12.1], [9.167, 2.505, 0.131], [3.394, 2.689, 6.841], [9.11, 0.623, 2.484], [8.078, 13.383, 11.248], [9.728, 6.848, 4.397], [12.584, 8.179, 10.255]], "Si": [[2.15, 9.211, 9.617], [12.079, 6.345, 3.27], [6.027, 8.017, 10.337], [4.498, 2.915, 0.299], [4.88, 6.878, 8.624], [5.485, 3.167, 8.35], [13.073, 2.734, 3.715], [10.075, 10.321, 6.823], [2.976, 6.962, 0.201], [1.463, 7.478, 11.088], [5.919, 1.252, 9.584], [5.149, 3.792, 3.775], [5.678, 4.485, 1.586], [4.785, 5.12, 11.825], [0.9, 1.477, 0.736], [9.076, 8.285, 2.27], [8.017, 4.494, 1.39], [7.949, 1.376, 10.712], [5.16, 6.676, 0.909], [6.741, 6.42, 11.898], [2.782, 6.155, 12.527], [8.681, 6.631, 0.597], [6.83, 7.458, 14.003], [1.72, 12.697, 2.982], [7.118, 3.113, 4.855], [4.345, 4.786, 9.574], [7.626, 2.779, 12.564], [5.262, 2.984, 12.655], [2.178, 3.464, 0.428], [8.575, 4.909, 11.958], [14.034, 0.946, 2.577]], "Te": [[9.113, 9.478, 11.859], [1.865, 12.378, 11.979], [2.623, 12.293, 6.555], [12.239, 4.206, 1.868], [10.972, 11.961, 8.54], [8.392, 11.609, 5.383], [0.704, 14.404, 4.552], [5.669, 13.616, 12.84], [3.104, 8.26, 7.459], [0.215, 14.48, 8.139], [11.67, 0.59, 10.493], [2.517, 13.925, 0.752], [5.366, 7.829, 3.198], [2.143, 3.56, 9.23], [1.686, 5.548, 1.872], [5.98, 13.822, 7.968], [11.934, 9.354, 5.402], [1.168, 4.191, 12.738], [12.814, 7.867, 1.384], [3.545, 1.851, 3.535], [2.615, 9.455, 0.593], [0.465, 3.858, 4.879], [11.553, 1.801, 5.544], [14.436, 6.172, 9.519], [12.149, 14.114, 1.538], [14.161, 1.095, 13.137], [9.098, 8.259, 7.951], [8.623, 12.724, 1.129], [10.216, 4.717, 10.057], [11.859, 5.649, 7.088], [14.233, 8.602, 12.531], [14.477, 10.894, 2.479], [3.863, 5.26, 5.441], [10.423, 5.971, 13.421]]}}, "run_times": ["melt and quench on a learned NEP in LAMMPS, and an anneal on PET-MAD-S 1.6, 6 runs (97 to 103 atoms): 1,516 to 1,677 s each on 4 vCPUs (AMD EPYC).", "r²SCAN+rVV10 relaxation in VASP, 6 runs (97 to 103 atoms): 578 to 1,904 s each on 16 vCPUs (AMD EPYC, Intel Xeon).", "r²SCAN response to a field in VASP, with no result, 2 runs: 68 to 94 s each on 16 vCPUs (AMD EPYC).", "r²SCAN+rVV10 elastic constants in VASP, 6 runs (97 to 103 atoms): 521 to 2,144 s each on 16 vCPUs (AMD EPYC, Intel Xeon).", "HSE06 levels in VASP, 4 runs (97 to 103 atoms): 124 to 329 s each on 16 vCPUs (AMD EPYC, Intel Xeon).", "r²SCAN optical spectrum in VASP, 4 runs (97 to 103 atoms): 427 to 682 s each on 16 vCPUs (AMD EPYC, Intel Xeon).", "r²SCAN response to a field in VASP, 2 runs (97 to 103 atoms): 2,170 to 3,694 s each on 16 vCPUs (AMD EPYC).", "r²SCAN+rVV10 force constants in VASP, 2 runs (97 to 103 atoms): 425 to 762 s each on 16 vCPUs (AMD EPYC, Intel Xeon)."]}